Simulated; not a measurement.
{"material": "Ta₃B₄ on Ge(111)", "family": "metallic compounds on silicon and germanium", "design": {"semiconductor": "Ge", "face": "(111)", "contact": "Ta3B4"}, "name": "Ta₃B₄ on Ge(111)", "semiconductor": "Ge", "semiconductor_face": "(111)", "contact": "Ta3B4", "contact_structure": "relaxed from COD 1511517", "contact_space_group": "Immm", "spin": "none, so any magnetic order is left out", "terminating_element": null, "segregated_element": null, "method": "Periodic cells of alternating semiconductor and contact, each with two interfaces and its own orientation of the contact, which takes the strain. The learned potential PET-MAD chose each cell's endings and arrangement. Our DFT code then relaxed all but the semiconductor's middle in r²SCAN (PAW, 480 eV). A barrier joins r²SCAN's Fermi level to the bulk's HSE06 band edges through the electrostatic potential in that middle, with spin–orbit coupling in the valence edge. It and the interface energy are means of the cell's two interfaces. The interface energy is against the bulk semiconductor and the strained contact, whose strain energy is the learned potential's, at the chemical potentials given, which are in the middle of any range that is left free, and against the pure element for any added atoms. That with no reservoir has each cell at the potentials that favour it least, of those that the two crystals allow. A relaxation has settled once its forces are under 0.12 eV/Å and the next step promises under 0.03 eV, or once they are under 0.35 eV/Å and two steps have gained under 0.03 eV.", "check_against_measurements": {"summary": "This method failed its comparison with measurements on such contacts. Against published barriers of 12 compound contacts on Si and Ge, half of them sputtered nitrides and most with one reading, it was 0.30 eV off (root mean square). The difference between two contacts was 0.36 eV off, which is worse than the 0.26 eV of predicting none, and had the right sign in only 7 of 18 pairs that differ by 0.2 eV or more. Three of the nitrides, including the worst miss, had an amorphous layer at the interface, which the calculation lacks, but it fails without them too. SiGe and interface energies are unchecked. So these values are this method's, and aren't known to be a real contact's.", "properties": {}}, "known_limit": "In the comparison with measurements, six of the seven contacts on Ge whose electron barriers were calculated under 0.35 eV measure 0.49 to 0.60 eV. So a low calculated electron barrier on Ge, or a high one for holes, is probably not a real contact's.", "notes": ["with one cell, the barrier is that of the arrangement found, and another search could give a different one", "every interface is clean and at 0 K; the search lets the outer 3 to 4 Å of each crystal mix, which for a reactive metal can take up most or all of the contact, as that may be only 11 Å thick", "the search is short and can miss the lowest arrangement, and the barriers have no image lowering or band bending", "the k-mesh is shifted to leave out the zone's centre, so states at a band's very edge aren't sampled; a negative barrier means that the Fermi level lies in the band, and its size is rough", "VASP supplied the band edges' small steps from the k-mesh to the true extrema, and the spin–orbit shift"], "caution": "Some of these results are doubtful; see the notes after them.", "electron_barrier_eV": 0.74, "hole_barrier_eV": -0.09, "hse06_band_gap_eV": 0.65, "interface_energy_J_per_m2": 1.65, "interface_energy_with_no_reservoir_J_per_m2": 2.02, "values_are": "means over the cells", "cells_without_a_result": 0, "barrier_standard_error_eV": 0.14, "barrier_standard_error_is": "from the 0.14 eV by which such a contact's cells usually scatter", "chemical_potentials_against_the_elements_eV": {"Ge": 0.0, "Ta": -0.96, "B": -0.72}, "cells": [{"contact_face": "(001)", "contact_strains_percent": [5.8, -4.0], "area_angstrom2": 41.8, "formula": "B40Ge44Ta32", "electron_barrier_eV": 0.74, "hole_barrier_eV": -0.09, "interface_energy_J_per_m2": 1.65, "k_mesh": [4, 4, 1], "largest_force_eV_per_angstrom": 0.089, "relaxation_settled": true, "thickest_mixed_layer_angstrom": 0.0, "contact_atoms": 72, "contact_atoms_over_3.6_angstrom_from_the_semiconductors": 54, "structure_from_the_learned_potential": {"lattice_angstrom": [[0.0, 6.951, 0.0], [-6.02, -3.476, 0.0], [2.912, 1.619, 41.882]], "species": ["Ta", "Ta", "Ta", "Ta", "B", "B", "B", "B", "B", "B", "B", "B", "Ta", "Ta", "Ta", "Ta", "Ge", "Ge", "Ge", "Ge", "Ge", "Ge", "Ge", "Ge", "Ge", "Ge", "Ge", "Ge", "Ge", "Ge", "Ge", "Ge", "Ge", "Ge", "Ge", "Ge", "Ge", "Ge", "Ge", "Ge", "Ge", "Ge", "Ge", "Ge", "Ge", "Ge", "Ge", "Ge", "Ge", "Ge", "Ge", "Ge", "Ge", "Ge", "Ge", "Ge", "Ge", "Ge", "Ge", "Ge", "Ta", "Ta", "Ta", "Ta", "B", "B", "B", "B", "B", "B", "B", "B", "Ta", "Ta", "Ta", "Ta", "B", "B", "B", "B", "B", "B", "B", "B", "Ta", "Ta", "Ta", "Ta", "Ta", "Ta", "Ta", "Ta", "B", "B", "B", "B", "B", "B", "B", "B", "Ta", "Ta", "Ta", "Ta", "B", "B", "B", "B", "B", "B", "B", "B", "Ta", "Ta", "Ta", "Ta"], "cartesian_positions_angstrom": [[-5.165, -1.329, -15.233], [-2.15, 0.41, -15.232], [-3.66, 3.012, -15.232], [-0.643, 4.754, -15.232], [-2.904, 5.186, -14.489], [-1.398, 2.578, -14.476], [-4.41, 0.843, -14.47], [-5.915, 3.448, -14.468], [-2.151, 3.882, -13.555], [-3.656, -0.462, -13.552], [-0.646, 1.277, -13.526], [-5.16, 2.144, -13.516], [-4.381, 4.334, -12.697], [-1.429, 6.037, -12.69], [-2.896, 1.711, -12.684], [-5.921, -0.03, -12.683], [-2.135, 3.845, -11.111], [-5.196, 2.219, -11.113], [-3.69, -0.409, -11.106], [-0.586, 1.185, -11.1], [-5.957, 3.514, -8.743], [-3.945, -0.028, -8.614], [-1.988, 3.521, -8.613], [-5.972, 1.18, -7.822], [-1.957, 1.175, -7.805], [-3.988, 4.638, -7.764], [-2.007, 1.158, -5.325], [-4.013, -2.317, -5.325], [0.0, 4.634, -5.325], [0.0, 2.317, -4.506], [-2.007, 5.793, -4.506], [-4.013, 2.317, -4.506], [0.0, 2.317, -2.048], [-2.007, -1.158, -2.048], [-4.013, 2.317, -2.048], [-4.013, 0.0, -1.229], [0.0, 6.951, -1.229], [-2.007, 3.476, -1.229], [-4.013, 0.0, 1.229], [0.0, 0.0, 1.229], [-2.007, 3.476, 1.229], [-2.007, 1.158, 2.048], [-4.013, 4.634, 2.048], [0.0, 4.634, 2.048], [-2.007, 1.158, 4.506], [-4.013, -2.317, 4.506], [0.0, 4.634, 4.506], [0.0, 2.317, 5.325], [-2.007, 5.793, 5.325], [-4.013, 2.317, 5.325], [-4.049, 2.327, 7.771], [-0.032, 2.302, 7.781], [-2.05, -1.167, 7.845], [-4.088, 0.043, 8.626], [-0.024, -0.009, 8.645], [-2.035, 3.422, 8.674], [-1.559, 2.551, 11.091], [-4.457, 0.63, 11.1], [-2.994, 5.033, 11.154], [-6.01, 3.332, 11.145], [-2.235, 0.3, 12.722], [-5.283, -1.456, 12.724], [-0.723, 4.642, 12.725], [-3.775, 2.877, 12.729], [-3.006, 5.066, 13.48], [-1.501, 2.46, 13.513], [-4.51, 0.721, 13.523], [-6.015, 3.329, 13.538], [-3.757, -0.584, 14.407], [-2.255, 3.764, 14.408], [-0.751, 1.159, 14.421], [-5.263, 2.022, 14.425], [-1.502, 5.933, 15.313], [-4.507, 4.198, 15.314], [-3.004, 1.589, 15.317], [-6.014, -0.149, 15.317], [-0.748, 1.156, 16.224], [-3.757, -0.583, 16.217], [-2.253, 3.764, 16.216], [-5.263, 2.025, 16.226], [-1.5, 2.461, 17.178], [-4.509, 0.721, 17.178], [-3.004, 5.066, 17.178], [-6.015, 3.329, 17.178], [-2.252, 0.288, 17.879], [-5.261, -1.45, 17.879], [-3.756, 2.895, 17.879], [-0.747, 4.632, 17.879], [-1.498, 2.462, 19.707], [-4.508, 0.724, 19.707], [-3.003, 5.069, 19.708], [-6.013, 3.331, 19.707], [-2.251, 0.289, 20.409], [-5.261, -1.449, 20.409], [-3.756, 2.896, 20.409], [-0.746, 4.634, 20.409], [-3.004, 1.592, 21.368], [-6.014, -0.146, 21.368], [-4.509, 4.199, 21.368], [-1.5, 5.936, 21.368], [-5.261, 2.026, 22.259], [-2.251, 3.764, 22.26], [-0.746, 1.157, 22.259], [-3.756, -0.581, 22.26], [-3.004, 1.592, 23.152], [-6.014, -0.146, 23.152], [-4.508, 4.199, 23.152], [-1.5, 5.936, 23.152], [-3.756, 2.896, 24.113], [-0.746, 4.633, 24.113], [-5.261, -1.449, 24.113], [-2.251, 0.289, 24.113], [-4.508, 0.724, 24.808], [-1.498, 2.461, 24.809], [-6.013, 3.33, 24.808], [-3.003, 5.068, 24.812]]}, "structure_relaxed_in_r2scan": {"lattice_angstrom": [[0.0, 6.951, 0.0], [-6.02, -3.476, 0.0], [2.878, 1.625, 41.991]], "species": ["Ta", "Ta", "Ta", "Ta", "B", "B", "B", "B", "B", "B", "B", "B", "Ta", "Ta", "Ta", "Ta", "Ge", "Ge", "Ge", "Ge", "Ge", "Ge", "Ge", "Ge", "Ge", "Ge", "Ge", "Ge", "Ge", "Ge", "Ge", "Ge", "Ge", "Ge", "Ge", "Ge", "Ge", "Ge", "Ge", "Ge", "Ge", "Ge", "Ge", "Ge", "Ge", "Ge", "Ge", "Ge", "Ge", "Ge", "Ge", "Ge", "Ge", "Ge", "Ge", "Ge", "Ge", "Ge", "Ge", "Ge", "Ta", "Ta", "Ta", "Ta", "B", "B", "B", "B", "B", "B", "B", "B", "Ta", "Ta", "Ta", "Ta", "B", "B", "B", "B", "B", "B", "B", "B", "Ta", "Ta", "Ta", "Ta", "Ta", "Ta", "Ta", "Ta", "B", "B", "B", "B", "B", "B", "B", "B", "Ta", "Ta", "Ta", "Ta", "B", "B", "B", "B", "B", "B", "B", "B", "Ta", "Ta", "Ta", "Ta"], "cartesian_positions_angstrom": [[-5.139, -1.335, -15.294], [-2.118, 0.406, -15.298], [-3.64, 3.006, -15.295], [-0.613, 4.752, -15.291], [-2.878, 5.184, -14.555], [-1.371, 2.572, -14.531], [-4.384, 0.842, -14.516], [-5.887, 3.444, -14.498], [-2.126, 3.877, -13.624], [-3.625, -0.462, -13.622], [-0.622, 1.272, -13.593], [-5.133, 2.142, -13.57], [-4.325, 4.349, -12.735], [-1.431, 6.02, -12.722], [-2.859, 1.71, -12.74], [-5.898, -0.036, -12.73], [-2.084, 3.788, -11.113], [-5.178, 2.263, -11.091], [-3.723, -0.331, -11.11], [-0.521, 1.113, -11.098], [-6.0, 3.554, -8.662], [-3.97, 0.005, -8.626], [-2.008, 3.549, -8.624], [-5.994, 1.214, -7.813], [-1.982, 1.196, -7.788], [-3.997, 4.665, -7.762], [-2.007, 1.158, -5.325], [-4.013, -2.317, -5.325], [0.0, 4.634, -5.325], [0.0, 2.317, -4.506], [-2.007, 5.793, -4.506], [-4.013, 2.317, -4.506], [0.0, 2.317, -2.048], [-2.007, -1.158, -2.048], [-4.013, 2.317, -2.048], [-4.013, 0.0, -1.229], [0.0, 6.951, -1.229], [-2.007, 3.476, -1.229], [-4.013, 0.0, 1.229], [0.0, 0.0, 1.229], [-2.007, 3.476, 1.229], [-2.007, 1.158, 2.048], [-4.013, 4.634, 2.048], [0.0, 4.634, 2.048], [-2.007, 1.158, 4.506], [-4.013, -2.317, 4.506], [0.0, 4.634, 4.506], [0.0, 2.317, 5.325], [-2.007, 5.793, 5.325], [-4.013, 2.317, 5.325], [-4.02, 2.294, 7.76], [0.0, 2.285, 7.761], [-2.023, -1.2, 7.822], [-4.051, 0.003, 8.621], [0.01, -0.038, 8.607], [-1.991, 3.385, 8.63], [-1.615, 2.64, 11.077], [-4.421, 0.56, 11.078], [-3.021, 5.042, 11.086], [-6.022, 3.361, 11.091], [-2.224, 0.32, 12.724], [-5.32, -1.454, 12.749], [-0.703, 4.655, 12.736], [-3.814, 2.866, 12.735], [-3.014, 5.072, 13.502], [-1.512, 2.47, 13.559], [-4.517, 0.722, 13.567], [-6.026, 3.334, 13.586], [-3.761, -0.582, 14.403], [-2.264, 3.776, 14.398], [-0.764, 1.167, 14.439], [-5.269, 2.024, 14.444], [-1.516, 5.94, 15.344], [-4.509, 4.204, 15.344], [-3.014, 1.596, 15.346], [-6.024, -0.142, 15.359], [-0.756, 1.163, 16.251], [-3.763, -0.58, 16.238], [-2.261, 3.771, 16.236], [-5.27, 2.029, 16.253], [-1.511, 2.465, 17.201], [-4.514, 0.726, 17.201], [-3.012, 5.071, 17.203], [-6.023, 3.333, 17.203], [-2.258, 0.292, 17.919], [-5.271, -1.447, 17.919], [-3.768, 2.898, 17.919], [-0.752, 4.638, 17.919], [-1.5, 2.465, 19.732], [-4.521, 0.724, 19.731], [-3.011, 5.07, 19.732], [-6.021, 3.334, 19.734], [-2.26, 0.292, 20.44], [-5.266, -1.446, 20.441], [-3.762, 2.897, 20.44], [-0.755, 4.637, 20.441], [-3.011, 1.595, 21.403], [-6.021, -0.143, 21.404], [-4.515, 4.201, 21.404], [-1.506, 5.941, 21.404], [-5.266, 2.029, 22.301], [-2.259, 3.768, 22.313], [-0.752, 1.162, 22.303], [-3.764, -0.579, 22.313], [-3.009, 1.595, 23.204], [-6.02, -0.142, 23.204], [-4.514, 4.202, 23.204], [-1.506, 5.939, 23.203], [-3.761, 2.898, 24.161], [-0.752, 4.636, 24.159], [-5.267, -1.446, 24.157], [-2.258, 0.291, 24.161], [-4.516, 0.729, 24.867], [-1.502, 2.462, 24.867], [-6.019, 3.332, 24.86], [-3.01, 5.07, 24.869]]}}], "notes_on_the_results": {"notes": ["at hole barriers under 0.02 eV the Fermi level is inside r²SCAN's own valence band, whose holes may hold the barrier up", "the search could add or remove atoms at the chemical potentials given, as if from a reservoir, and the interface energy includes what that gained; had the two crystals been their only source, with pure elements left over, the same cells would give 2.02 J/m², or less if those elements reacted in turn"]}, "run_times": ["structure search with the learned potential PET-MAD, 2 runs (116 to 165 atoms): 725 to 1,162 s each on 16 vCPUs (AMD EPYC).", "r²SCAN relaxation in our DFT code (116 atoms): 109 s on 16 vCPUs (AMD EPYC).", "r²SCAN single point in our DFT code (116 atoms): 279 s on 16 vCPUs (AMD EPYC)."]}